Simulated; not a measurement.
{"series": "ZrO2 with 2 X on cation sites, in a cell of 32 formula units, as a (111) film at -3% strain", "what_changes": "the element X", "about": "These values are gathered from the members' own records, and the series may have further members that aren't given here. A pair of members is compared in the methods that have both. The methods disagree on it if two put it in opposite orders, each by more than any stated margin, and it's otherwise too close to tell if one is within that margin. Signs are counted likewise. A percentage is null where the mean size is within the margin. Agreement between methods doesn't show that they're right.", "quantities": [{"quantity": "the tetragonal (P4₂/nmc) phase's energy over that of the polar phase in the film's named orientation, in meV per formula unit"}, {"quantity": "the best-oriented polar phase's energy over that of the polar phase in the film's named orientation, in meV per formula unit"}, {"quantity": "the polar phase's gap, in eV", "methods_and_checks": ["DFT, from structures that the learned potential PET-MAD proposed. Each semilocal functional has its own relaxations, and any other method is a single point on those of r²SCAN+rVV10. A film is a bulk cell, strained from its own composition's stress-free polar phase. The gap counts a defect's level. The nearest checks against measurements follow. The HSE06 gap, against a film of Hf0.5Zr0.5O2: 6% too high on 1 value (mark 10%). This met our marks."], "agreement": {"margin": 0.03, "all methods": {"on_each_pair's_order": {"agree": 1, "disagree": 0}}}}, {"quantity": "the barrier to uniform reversal by the tetragonal structure, in meV per formula unit"}, {"quantity": "the barrier to uniform reversal across the cation planes, in meV per formula unit"}, {"quantity": "the barrier on the lowest free path found, in meV per formula unit"}, {"quantity": "the polarisation that reverses by the tetragonal structure, in μC/cm²", "methods_and_checks": ["DFT, from structures that the learned potential PET-MAD proposed. Each semilocal functional has its own relaxations, and any other method is a single point on those of r²SCAN+rVV10. A film is a bulk cell, strained from its own composition's stress-free polar phase. The nearest checks against measurements follow, for r²SCAN+rVV10. The polarisation by the tetragonal route, against spontaneous ones inferred from Y-doped HfO2 films: 12% off on 3 values (mark 20%). This met our marks. That polarisation, against √3 times the remanent one of (111) HfO2 films with Ce, Y or Zr: 2.1 times as large on 5 values (mark 20%); the changes are 46% off; 2 of 2 go the right way. This missed our marks. A remanent value counts only the part of a film that is polar and switches."], "agreement": {"margin": 0.3, "all methods": {"on_each_pair's_order": {"agree": 1, "disagree": 0}}}}, {"quantity": "the polarisation that reverses across the cation planes, in μC/cm²", "methods_and_checks": ["DFT, from structures that the learned potential PET-MAD proposed. Each semilocal functional has its own relaxations, and any other method is a single point on those of r²SCAN+rVV10. A film is a bulk cell, strained from its own composition's stress-free polar phase. The nearest checks against measurements follow, for r²SCAN+rVV10. The polarisation by the tetragonal route, against spontaneous ones inferred from Y-doped HfO2 films: 12% off on 3 values (mark 20%). This met our marks. That polarisation, against √3 times the remanent one of (111) HfO2 films with Ce, Y or Zr: 2.1 times as large on 5 values (mark 20%); the changes are 46% off; 2 of 2 go the right way. This missed our marks. A remanent value counts only the part of a film that is polar and switches."], "agreement": {"margin": 0.3, "all methods": {"on_each_pair's_order": {"agree": 0, "disagree": 0, "too_close_to_tell": 1}}}}]}